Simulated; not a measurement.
{"formula": "Zn2Te3O8", "space_group": "C2/c", "property": "the electronic and static permittivities, Born charges and optical vibrations at Γ", "method": {"name": "the dielectric response, starting from the crystal as relaxed in HSEsol", "program": "our DFT code", "run_in": "HSEsol", "by_quantity": ["birefringence: HSEsol, of the electrons alone, at long wavelengths; in size", "refractive index: HSEsol, of the electrons alone, at long wavelengths"], "in_general": "Perturbation theory gives the electronic permittivity and, except in most magnets, the Born charges. Where it can't take the ground state's functional, another stands in. Harmonic vibrations give the ions' part. Against measurements, r²SCAN's electronic permittivity was typically 5% off (HSE06's 2%), at worst 31% high or 66% low, and the top frequency 3%. Across 120 crystals, r²SCAN's static permittivity was typically 4% off below 20, and 21% above. Our DFT code gives the electrons' response and force constants. A repeat uses VASP. Our own scripts take slopes where runs give only forces or Berry phases, impose symmetry and sum rules, find the modes, and apply Gonze and Lee's formulas.", "caveats": ["Our DFT code calculated the response to a field and the vibrations at Γ by perturbation theory in HSEsol, for the relaxed crystal. The force constants come from a coarser k-mesh than usual, and are corrected by the change that r²SCAN shows between the two. The field's k-mesh was a little too coarse. So the response is corrected by two thirds of the change that r²SCAN shows from that mesh to a converged one, since HSE06's electronic permittivity changed by about that share in our tests.", "Those differ slightly, which adds to the error of any difference between the runs, and can by itself fail a check."]}, "structure": {"cell": {"a": 12.579, "b": 5.156, "c": 11.675, "beta": 99.6}, "sites": [["Zn", "8f", 0.2274, 0.2191, 0.3427], ["Te", "4e", 0, 0.8647, 0.25], ["Te", "8f", 0.1365, 0.2031, 0.0525], ["O", "8f", 0.0815, 0.0871, 0.3556], ["O", "8f", 0.1132, 0.1018, 0.6415], ["O", "8f", 0.196, 0.388, 0.1859], ["O", "8f", 0.2356, 0.5192, 0.4632]], "relaxed_in": "HSEsol", "starting_structure": "a measured one from the Crystallography Open Database"}, "values": {"electronic_permittivity": 3.86, "static_permittivity": 15.8, "refractive_index": 1.965, "birefringence": 0.227, "lowest_optical_vibration_at_Γ_in_cm⁻¹": 48, "highest_vibration_at_Γ_without_the_longitudinal_shift_in_cm⁻¹": 786, "highest_vibration_at_Γ_with_the_longitudinal_shift_in_cm⁻¹": 797}, "notes_on_the_results": {"notes": ["Our DFT code calculated the response to a field and the vibrations at Γ by perturbation theory in HSEsol, for the relaxed crystal. The force constants come from a coarser k-mesh than usual, and are corrected by the change that r²SCAN shows between the two. The field's k-mesh was a little too coarse. So the response is corrected by two thirds of the change that r²SCAN shows from that mesh to a converged one, since HSE06's electronic permittivity changed by about that share in our tests. Uncorrected, its mean is 3.83.", "Electronic permittivity ε∞, with the ions held: 3.51 along b, and from 3.67 to 4.41 in the plane of a and c, with a mean of 3.86. Well below the gap and above the vibrations, the mean gives a refractive index of 1.965, and the birefringence is 0.227.", "Born charges in e, as means over directions, with their range over an element's sites: Zn +2.45, Te +3.86 to +3.95, O −2.35 to −1.90.", "Static permittivity, with the ions free and the cell held: 9.52 along b, and from 12.6 to 25.2 in the plane of a and c, with a mean of 15.8. Of the 11.9 that the ions add to the mean, 2.65 comes from the vibration at 219 cm⁻¹ (kinetic energy 49% O, 27% Te and 24% Zn), 1.22 from that at 257 cm⁻¹ (50% O and 40% Zn) and 1.10 from that at 119 cm⁻¹ (58% O and 34% Te). The lowest vibration that adds 0.1 or more is at 58 cm⁻¹ (58% Te and 32% O), and adds 0.17. The polar vibrations' mean frequency, weighted by what each adds and taken over inverse squares, is 165 cm⁻¹.", "Optical vibrations at Γ, without the longitudinal shift, run from 48 to 786 cm⁻¹, and number 75. The lowest one's kinetic energy is 52% Te, 27% Zn and 21% O, and the highest one's 90% O. With the field that a long polar wave brings, the highest frequency in any direction is 797 cm⁻¹."]}, "run_times": {"this_calculation": ["Our DFT code, HSEsol DFPT Γ-point phonons with their ground state (26 atoms, 15 k-points): 1.9 h on 32 vCPUs (Intel Xeon).", "Our DFT code, r²SCAN DFPT Γ-point phonons with their ground state, 2 runs (26 atoms): 40 s (15 k-points) and 1.9 min (24 k-points) on 16 vCPUs.", "Our DFT code, HSEsol single point (26 atoms, 9 k-points): 1.8 min on 16 vCPUs (AMD EPYC).", "Our DFT code, HSEsol DFPT permittivity and Born charges with their ground state (26 atoms, 9 k-points): 12 min on 16 vCPUs (AMD EPYC).", "Our DFT code, r²SCAN DFPT permittivity and Born charges with their ground state (26 atoms, 9 k-points): 58 s on 16 vCPUs (AMD EPYC).", "Our DFT code, r²SCAN DFPT permittivity and Born charges with their ground state (26 atoms, 24 k-points, 24-point k-mesh for the density and further k-points of its own for the field's response): 66 s on 16 vCPUs (Intel Xeon).", "Together these used 64 vCPU-hours."]}}